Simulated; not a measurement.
{"formula": "Ta6Mo5Ga", "space_group": "Immm", "property": "orbital make-up of the electronic states", "method": {"name": "r²SCAN, with Löwdin's projections of the states", "program": "our DFT code", "known_error": "In our tests on 61 crystals, our DFT code and VASP agreed within 0.05 eV on a centre and 1 point on a share nine times in ten, but another choice of orbitals often changes a share by 10 to 60% of itself, and typically moves a centre by 0.1 eV, or by 0.3 for an early metal's d and 0.7 for a metal's p."}, "notes": ["Our DFT code projects the states on free atoms' orbitals, made orthogonal by Löwdin's method, and our own script averages over energy, so counts and shares are approximate.", "A shell's centre is the mean energy of the middle 80% of its filled states, over all its element's atoms, and its marks are the means around their 10% and 90% points. Its count includes its share of the bonds, so a formally empty shell has one too.", "Energies are from the Fermi level, and states are counted down to −17 eV. A shell may have gaps between its marks, so its centre is a mean and needn't be a level. Weight in a distant band can pull a mark far out, and the centre too.", "Densities of states are of both spins, and are converged to about 5%, except beside narrow peaks and in dips. Those at the Fermi level are averaged over about 0.1 eV, so beside a steep edge they take in its tail.", "The rest of the states lies in shells that aren't named, such as most elements' outer s, or in no orbital, as between the atoms. Most metals' empty p shells aren't projected on, so their neighbours' counts and shares take in part of that weight.", "These states are calculated without spin–orbit coupling, which would split Ta 5d."], "structure": {"cell": {"a": 4.529, "b": 6.458, "c": 13.648}, "sites": [["Ta", "4g", 0, 0.2408, 0], ["Ta", "8l", 0, 0.2534, 0.3315], ["Mo", "2b", 0, 0.5, 0.5], ["Mo", "4i", 0, 0, 0.1682], ["Mo", "4j", 0.5, 0, 0.3397], ["Ga", "2c", 0.5, 0.5, 0]], "relaxed_in": "r²SCAN", "starting_structure": "a calculated one from the Alexandria database"}, "values": {"filled_shells": {"Ta 5d": {"electrons_per_atom": 3.9, "centre_eV": -2.22, "lower_mark_eV": -4.2, "upper_mark_eV": -0.6}, "Mo 4d": {"electrons_per_atom": 5.3, "centre_eV": -2.11, "lower_mark_eV": -4.1, "upper_mark_eV": -0.6}, "Ga 4s": {"electrons_per_atom": 1.1, "centre_eV": -7.41, "lower_mark_eV": -8.6, "upper_mark_eV": -2.8}, "Ga 4p": {"electrons_per_atom": 2.5, "centre_eV": -3.24, "lower_mark_eV": -5.5, "upper_mark_eV": -0.9}}, "states_at_the_fermi_level_per_eV_per_atom": 0.57, "mean_states_per_eV_per_atom_in_ranges_from_the_fermi_level": {"−1.5 to 0 eV": 1.06, "−0.3 to 0 eV": 0.69, "0 to 0.3 eV": 0.53, "0 to 1.5 eV": 0.44}, "shares_at_the_fermi_level_percent": {"Ta 5d": 40, "Mo 4d": 38, "Ga 4p": 3, "Ga 4s": 1, "the rest": 17}, "states_at_the_fermi_level_per_eV_per_atom_of_its_element": {"Ta 5d": 0.46, "Mo 4d": 0.53, "Ga 4s": 0.047, "Ga 4p": 0.24}}, "ground_state": {"method": "r²SCAN", "program": "our DFT code", "energy_above_hull_meV_per_atom": 34, "magnetic_order": "none"}, "notes_on_the_results": {"notes": ["Within 1.5 eV of the Fermi level the density of states, per eV and atom and averaged over about 0.1 eV, is highest (1.27) at −1.40 eV. It stays above half of that from −2.58 to −0.08 eV, which reaches beyond those 1.5 eV. Within 1.5 eV of the Fermi level it is lowest (0.32) at +1.10 eV."]}, "run_times": {"this_property": ["Our DFT code, r²SCAN single point with density of states (12 atoms, 8×8×8 k-mesh, 15×15×15 k-mesh for the density of states): 87 s on 16 vCPUs (Intel Xeon)."]}}